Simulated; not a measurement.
{"property": "adsorption energy", "adsorbate": "H2S", "adsorbate_name": "hydrogen sulfide", "adsorbate_formula": "H2S", "surface": "bare Ta(110)", "series": ["Adsorption of the hydrides of Si, P, S and Cl on bare Ta(110), changing the element", "Adsorption of H2S on the close-packed faces of bare metals, changing the metal"], "definition": "The energy of the slab with one adsorbate, less those of the relaxed clean slab and the free adsorbate, so that a negative one means binding. It has no zero-point, thermal or spin–orbit term.", "method": "Plane-wave PAW DFT, with a dipole correction and Gaussian smearing of 0.2 eV, extrapolated to none. r²SCAN+rVV10 relaxed the slabs at a cutoff of 570 eV with a shifted 3×3 mesh. rev-vdW-DF2, vdW-DF2 and RPBE each relaxed the lowest structure and its references again, with no search of its own (so a looser form may be lower in it) and with the slab scaled to its own lattice, at 510 eV (570 for vdW-DF2). The free adsorbate is in a box, at Γ with 0.01 eV of smearing. The DFT code's cutoffs are the middle of a smooth edge, and its single points have its search for lower electronic states. The slab's runs have no spin.", "slab": "The slab was cut from the bulk crystal, with 4 atomic layers. The lowest 2 are held at the bulk's places. Its cell has 64 Ta, and one adsorbate on one side, which is 0.81 per nm².", "search": "The learned potential PET-MAD with D3 and another learned potential proposed poses from 208 starts and 24 further moves. DFT took a few steps in 10 trials, and went on to relax 4. The search was for the whole molecule, and didn't look for its reactions, whose products may lie much lower. Starts were put in contact, so a barrier may lie between the gas and a structure here.", "known_errors": "Against 16 measured energies of NH₃ and small organic molecules on Cu, Ag, Au and Pt, r²SCAN+rVV10 failed our check. It missed them by 0.22 eV on average (31% of their mean), always binding too strongly, and changes between like cases by 0.22 eV (42%). The other methods' errors in the energies were 11% in rev-vdW-DF2, 34% in vdW-DF2 and 55% in RPBE (4 cases). Against the RPA on its own structures, on Cu, Ru, Mo and TiN, r²SCAN+rVV10 bound molecules more strongly by 0.42 eV on average (44%, in 38 cases), and atoms and radicals by 0.45 eV (12%, in 17). rev-vdW-DF2 did so by 21% and 13%. In 70 random cases, two searches that were at least as thorough as this one differed by over 0.05 eV in five (by up to 1.2 eV, or about 50%), and in a sixth only one of them found a minimum with the molecule whole. So a lower structure is missed in a few per cent or more. In 25 cases, 1.3 to 2 times the area moved the energy by 0.02 eV on average (1%), and 0.19 at most. On ten metallic faces two more held layers moved CO's and O's energies by 0.06 eV on average (2%), and by 0.13 at most.", "adsorption_energy_eV": {"r²SCAN+rVV10": -1.37, "rev-vdW-DF2": -1.15, "vdW-DF2": -0.6, "RPBE": -0.67}, "agreement": "The 4 functionals agree on the sign. They span 0.77 eV, or 56% of r²SCAN+rVV10's value.", "lower_product_from_another_start": {"about": "So in r²SCAN+rVV10 the whole adsorbate is at best metastable. The barrier to this wasn't calculated and may be high, and other products may lie lower.", "binding": "It is split into S (bonded to the surface's Ta) and 2 × H (bonded to the surface's Ta). Within the adsorbate 2 S–H bonds opened.", "energy_from_the_same_zero_eV": {"r²SCAN+rVV10": -6.14, "rev-vdW-DF2": -5.45, "vdW-DF2": -4.74, "RPBE": -4.91}}, "log10_of_the_desorption_rate_per_s": {"about": "Only an estimate, which takes the binding energy for the barrier. Its prefactor of 1e15 per second is assumed, and could be off by two or three powers of ten. Each 0.1 eV of error in the energy is about another, and r²SCAN+rVV10 mostly binds too strongly, so the true rate is probably higher, and may lie outside the range. A reaction may come first.", "150 °C": {"r²SCAN+rVV10": -1, "range_over_the_functionals": [-1, 8]}, "300 °C": {"r²SCAN+rVV10": 3, "range_over_the_functionals": [3, 10]}}, "in_r²SCAN+rVV10": {"geometry": {"about": "A bond here is a distance within 0.4 Å of the sum of two covalent radii, or 0.3 Å with H.", "binding": "Its S is bonded to 2 Ta of the surface.", "bonds_to_the_surface": {"adsorbate S (which had bonds to 2 H) to surface Ta": {"ang": [2.52, 2.52], "bond_index_ICOBI": [0.43, 0.43]}}, "height_of_its_lowest_S_over_the_outermost_Ta_ang": 2.09, "its_most_changed_bonds_free_and_adsorbed_ang": {"S–H": [[1.341, 1.363], [1.341, 1.363]]}, "angles_free_and_adsorbed_deg": {"at its bonded S": [[91.9], [92.5]]}, "largest_move_in_the_slab_but_for_H_ang": {"Ta": 0.1}, "shortest_distance_to_its_periodic_images_ang": 9.53}, "parts_of_the_energy_eV": {"straining_the_slab": 0.09, "straining_the_adsorbate": 0.02, "joining_the_two_in_those_shapes": -1.48}, "rVV10's_term_within_the_whole_eV": -0.22, "bader_charges_e": {"net_on_the_adsorbate's_atoms": -0.34, "at_its_closest_bonds_before_and_after": {"adsorbate S (which had bonds to 2 H)": [0.06, -0.33], "surface Ta": [-0.13, 0.13]}}, "dipole_of_the_free_adsorbate_debye": 1.01, "work_function_clean_and_covered_eV": [4.98, 4.4], "d_band_centre_of_the_clean_site_from_the_fermi_level_eV": {"Ta": 1.24}, "vibrations": {"about": "Harmonic and unscaled. The slab is fixed but for atoms bonded to the adsorbate (unless 6.5 or more times as heavy as their partner), so some modes are partly the slab's. The zero-point change is with all of it fixed. The adsorbed list has only modes with over 12% of their kinetic energy on the adsorbate. Modes against the surface are rough, and those under 100 cm⁻¹ aren't listed.", "free_per_cm": [2717, 2702, 1202], "adsorbed_per_cm": [2450, 2383, 1260, 564, 539, 451, 267, 215], "change_of_zero_point_energy_on_adsorption_eV": 0.1}, "other_relaxed_structures": [{"binding": "Its S is bonded to 4 Ta of the surface.", "closest_bonds": ["adsorbate S (which had bonds to 2 H) to surface Ta, 2.49 Å", "adsorbate S (which had bonds to 2 H) to surface Ta, 2.49 Å"], "energy_from_the_same_zero_eV": -1.36}], "structure": {"about": "In Å, from the slab's nearest atom, with z along the outward normal.", "cell_ang": [[11.41, 0.0, 0.0], [-3.803, 10.757, 0.0], [0.0, 0.0, 24.0]], "adsorbate": ["S -0.52 1.40 2.03", "H 0.43 1.67 2.97", "H -1.46 1.13 2.97"], "nearest_atoms_of_the_slab": ["Ta 0.00 0.00 0.00", "Ta -1.03 2.80 0.00", "Ta 1.91 2.73 -0.09", "Ta -2.94 0.06 -0.09", "Ta 2.85 0.03 -0.07", "Ta -3.88 2.77 -0.07", "Ta 0.91 1.40 -2.29", "Ta -1.94 1.40 -2.29", "Ta 0.90 5.43 -0.07", "Ta -1.93 -2.63 -0.07"]}}, "as_the_other_functionals_relaxed_it": {"rev-vdW-DF2": {"lattice_longer_by_percent": 0.2, "bond_from_its_S_to_Ta_ang": 2.53}, "vdW-DF2": {"lattice_longer_by_percent": 2.7, "bond_from_its_S_to_Ta_ang": 2.64}, "RPBE": {"lattice_longer_by_percent": 1.4, "bond_from_its_S_to_Ta_ang": 2.56}}, "orbital_levels_from_the_vacuum_eV": {"about": "An empty level within 1.2 eV of the vacuum is left out.", "r²SCAN+rVV10": {"free_adsorbate": {"highest_filled": -6.54}}}, "runs_below": "They are those on the slab with its adsorbate, and any that ran out of memory. The references' had like inputs, and are left out with their warnings. The first steps were stopped after six on purpose, which the DFT code can call a failure.", "run_times": ["relaxations with a learned potential, and not DFT (67 atoms): 12 s on one shared H100.", "search for poses with the learned potential PET-MAD-S 1.6.0 and D3 (67 atoms): 453 s on 16 vCPUs (AMD EPYC).", "run in the DFT code that needed more memory, 11 runs: 221 to 906 s each on 8 vCPUs (AMD EPYC, Intel Xeon).", "r²SCAN+rVV10 first steps from several poses in the DFT code, 3 runs (67 atoms): 968 to 1,426 s each on 16 vCPUs (AMD EPYC).", "r²SCAN+rVV10 relaxation (67 atoms): 380 s on 16 vCPUs (AMD EPYC).", "r²SCAN+rVV10 forces at displaced structures, for vibrations, in the DFT code (67 atoms): 4,641 s on 16 vCPUs (AMD EPYC).", "r²SCAN+rVV10 single point (67 atoms): 904 s on 16 vCPUs (AMD EPYC).", "r²SCAN+rVV10 single point, 2 runs (67 atoms): 813 to 876 s each on 8 vCPUs (AMD EPYC).", "rev-vdW-DF2 relaxation, 2 runs (67 atoms): 399 to 1,003 s each on 8 vCPUs (AMD EPYC, Intel Xeon).", "rev-vdW-DF2 single point, 2 runs (67 atoms): 200 to 206 s each on 8 vCPUs (AMD EPYC, Intel Xeon).", "vdW-DF2 relaxation, 2 runs (67 atoms): 299 to 434 s each on 16 vCPUs (AMD EPYC).", "vdW-DF2 single point, 2 runs (67 atoms): 258 to 292 s each on 8 vCPUs (AMD EPYC).", "RPBE relaxation, 2 runs (67 atoms): 402 to 417 s each on 8 vCPUs (AMD EPYC).", "RPBE single point, 2 runs (67 atoms): 260 to 309 s each on 8 vCPUs (AMD EPYC)."]}